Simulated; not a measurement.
{"formula": "Cu5Au4", "space_group": "P-1", "property": "Mössbauer parameters", "of": {"nucleus": "197Au"}, "method": {"name": "r²SCAN", "program": "dft", "known_error": "Those of linear gold(I) were 11 to 38% too small, and those of square-planar gold(III) up to 1.9 mm/s off, most of all where the measured one is near zero."}, "notes": ["Spin–orbit coupling is left out, which can move the gradients at and beside Au. In our tests it moved some heavy elements' by next to nothing, and Bi's in Bi₂Se₃ by over half.", "Where the asymmetry is near 1, the signs and Vzz's axis say little."], "caution": "The crystal's structure or ground state is in some doubt; see the notes after the results.", "structure": {"cell": {"a": 4.637, "b": 4.822, "c": 6.069, "alpha": 74.8, "beta": 83.36, "gamma": 81.81}, "sites": [["Cu", "1a", 0, 0, 0], ["Cu", "2i", 0.1106, 0.5605, 0.7874], ["Cu", "2i", 0.225, 0.1014, 0.5596], ["Au", "2i", 0.2995, 0.6663, 0.3511], ["Au", "2i", 0.4386, 0.2204, 0.1186]], "relaxed_in": "r²SCAN", "starting_structure": "a calculated one from the Alexandria database"}, "values": {"sites": {"Au1": {"isomer_shift_mm_per_s": null, "quadrupole_splitting_mm_per_s": -0.48, "Vzz_1e21_V_per_m2": -4.09, "asymmetry": 0.85, "Vzz_axis": "at 56° to its shortest bond (to Cu)"}, "Au2": {"isomer_shift_mm_per_s": null, "quadrupole_splitting_mm_per_s": -0.49, "Vzz_1e21_V_per_m2": -4.5, "asymmetry": 0.35, "Vzz_axis": "at 57° to its shortest bond (to Cu)"}}}, "ground_state": {"method": "r²SCAN", "program": "dft", "energy_above_hull_meV_per_atom": 40, "magnetic_order": "none"}, "notes_on_the_results": {"notes": ["The parameters are for atoms at rest. Velocities are for the γ ray of 77.3 keV. The splitting has the sign of eQVzz, for the ground level's tabulated quadrupole moment Q of +547 mb (Stone, IAEA, INDC(NDS)-0833, 2021). A site's number counts its element's sites in the structure's order.", "At Au1 the isomer shift comes out as +1.57 mm/s.", "At Au2 the isomer shift comes out as +1.41 mm/s.", "By Löwdin's projections in the DFT code, Au1's d orbitals hold 9.76 electrons, and dxy + dx²−y² − (dxz + dyz)/2 − dz² is +0.01, with z along the axis of Vzz; Au2's d orbitals hold 9.76 electrons, and dxy + dx²−y² − (dxz + dyz)/2 − dz² is +0.01, with z along the axis of Vzz. These counts move charge from anions to cations, so they compare only between sites with like neighbours, and to about 0.03 electron. A positive imbalance makes Vzz more positive, but uneven p orbitals, which aren't counted, often outweigh it.", "The isomer shift is against a source in Pt, from the density at the nucleus by a straight line that is fitted to the measured shifts of 12 sites. It misses those by nearly a fifth of their range, so the shift isn't given as a value.", "The remaining notes are on the crystal's structure and ground state.", "Another structure of this formula, one from Alexandria in space group I4/mmm, lies 30 meV per atom below the crystal."]}, "run_times": {"this_property": ["r²SCAN single point with electric field gradients (9 atoms, 3,060 k-points): 2.5 min on 16 vCPUs (Intel Xeon).", "r²SCAN single point with electric field gradients on a coarser k-mesh as a check (9 atoms, 1,456 k-points): 76 s on 16 vCPUs (Intel Xeon).", "r²SCAN single point (9 atoms, 720 k-points): 64 s on 16 vCPUs (Intel Xeon).", "Together these used 77 vCPU-minutes."]}}